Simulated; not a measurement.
{"formula": "SmZn2Al2", "space_group": "I4/mmm", "property": "surface energy and work function", "of": {"face": "(1 0 1)", "termination": "Zn, with Al at 0.54 Å beneath it as cut"}, "method": {"name": "r²SCAN on a slab", "program": "our DFT code", "known_error": "In our r²SCAN tests, work functions were 0.2 eV too low on average and up to 0.7 (37 faces of 16 crystals), and five elements' mean surface energies within 21% of measurement; compounds' are untested."}, "notes": ["The surface stress is rough: in our test on one face of a metal, it went from 0.8 to 1.9 N/m with the mesh and the thickness.", "The slab is bare and stoichiometric. A learned potential (PET-OMat) chose its cut and starting positions, from which r²SCAN relaxed it. A reconstruction may have been missed, and no other thickness was tried.", "The remaining notes are on the crystal's structure and ground state.", "Sm is calculated as trivalent, with its 4f electrons held in the core, so their moment and levels are left out. Its PAW file is pslibrary's, regenerated with an added f projector that was set by agreement with VASP."], "structure": {"cell": {"a": 4.134, "c": 10.87}, "sites": [["Sm", "2a", 0, 0, 0], ["Zn", "4e", 0, 0, 0.3897], ["Al", "4d", 0, 0.5, 0.25]], "relaxed_in": "r²SCAN", "starting_structure": "a calculated one from the Materials Project", "slab": {"atoms": 20, "thickness_A": 15.5, "surface_cell": {"a": 4.13, "b": 6.17, "gamma": 109.6}}}, "values": {"surface_energy_J_per_m2": 1.5, "work_function_eV": 4.45, "tensile_surface_stress_averaged_over_directions_N_per_m": 2.0, "outer_atoms_move_out_from_slab_middle_A": {"Zn": 0.01}}, "ground_state": {"method": "r²SCAN", "program": "our DFT code", "energy_above_hull_meV_per_atom": 0, "magnetic_order_without_4f_moments": "none"}, "notes_on_the_results": {"notes": ["The cut breaks 16.6 Sm–Zn (3.16 Å), 8.3 Al–Al (2.92 Å), 8.3 Sm–Al (3.41 Å), 8.3 Zn–Al (2.56 Å) and 4.2 Zn–Zn (2.40 Å) bonds per nm², for the two new faces together.", "Another cut of this face gives 1.51 J/m²."]}, "run_times": {"this_property": ["The learned potential PET-OMat, first guess at the structure, which DFT may not use (5 atoms): 10 s on 4 vCPUs (AMD EPYC).", "The learned potential PET-OMat, screening and relaxations of candidate slabs, 3 runs (at most 112 atoms): from 35 s (1 face) to 2.2 min (12 faces) on 16 vCPUs (AMD EPYC), summing to 3.5 min.", "Our DFT code, r²SCAN relaxation in a fixed cell, 5 runs (cell with vacuum): from 15 s (15 atoms, 81 k-points, 4 steps) to 54 s (40 atoms, 36 k-points, 5 steps) on 16 vCPUs (AMD EPYC), summing to 2.7 min.", "Our DFT code, r²SCAN single point, 6 runs: from 19 s (10 atoms, 1,190 k-points) to 51 s (40 atoms, 70 k-points, cell with vacuum) on 16 vCPUs (AMD EPYC), summing to 3.6 min.", "Our DFT code, r²SCAN single point, 4 runs: from 45 s (5 atoms, 2,352 k-points) to 73 s (5 atoms, 2,340 k-points) on 4 vCPUs (AMD EPYC), summing to 4.0 min.", "Together these used 2.9 vCPU-hours.", "These runs were for 5 cuts of its faces together."]}}